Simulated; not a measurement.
{"formula": "IrPdCuGa", "space_group": "F-43m", "property": "plasma frequency and Fermi velocity", "method": {"name": "r²SCAN", "program": "The DFT code and BoltzTraP2 26.3.1", "known_error": "In our tests on 28 metals, its plasma frequencies missed the measured ones by 13% in the median and were mostly too high, most of all in the magnets Fe and FeSn, at 1.7 and 2.6 times the measured."}, "notes": ["BoltzTraP2 interpolated the bands from 145 irreducible k-points. The sums over the Fermi surface are at 300 K, without spin–orbit coupling. The plasma frequency is Drude's, unscreened. All electrons are taken to have one mean free path λ, which isn't calculated. Correlations that make electrons heavier are left out."], "values": {"plasma_frequency_eV": 5.45, "rms_fermi_velocity_1e5_m_per_s": 6.6, "resistivity_times_mean_free_path_1e-16_ohm_m2": 13.2}, "structure": {"cell": {"a": 5.994}, "sites": [["Ir", "4a", 0, 0, 0], ["Pd", "4b", 0.5, 0.5, 0.5], ["Cu", "4c", 0.25, 0.25, 0.25], ["Ga", "4d", 0.75, 0.75, 0.75]], "relaxed_in": "r²SCAN", "starting_structure": "a calculated one from the Alexandria database"}, "ground_state": {"method": "r²SCAN", "program": "dft", "energy_above_hull_meV_per_atom": 34, "magnetic_order": "none"}, "notes_on_the_results": {"notes": ["On their own k-mesh, these sums have 0.35 states per eV and atom at the Fermi level."]}, "run_times": {"this_property": ["r²SCAN single point with band energies, 3 runs (4 atoms, 9×9×9 k-mesh): from 8 s (bands at 56 k-points) to 15 s (bands at 320 k-points) on 4 vCPUs (AMD EPYC), summing to 33 s.", "BoltzTraP2, band interpolation and Boltzmann transport, 2 runs (4 atoms, 4 bands): 9 s (56 irreducible k-points) and 13 s (145 irreducible k-points) on 4 vCPUs (AMD EPYC).", "Together these used 3.7 vCPU-minutes."]}}